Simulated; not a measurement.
{"formula": "EuGdAuTe3", "space_group": "P2_1/m", "property": "magnetic ground state among collinear orders", "method": {"name": "r²SCAN+rVV10", "program": "dft", "known_error": "On compounds whose moments are Eu's in our tests, it told rightly whether a magnet has a net moment or is an antiferromagnet in 40 of 65, gave a net moment to 25 of the 51 antiferromagnets, and gave moments to all 6 that have no magnetic order. Its competing phases and elements may have used any of our builds. Put on one zero, their energies agreed within 0.13 meV per atom in nine of ten, but about one magnetic run in fifty ended in another state."}, "notes": ["The moments are spins alone, and a site's is that within a sphere whose radius is about 0.4 of its atom's shortest bond.", "A label such as Te1 counts that element's sites, in the structure's order.", "The values with spin–orbit coupling rest on a further run, with no atom moved and the spins started along c. All the others leave it out.", "The polarisation is averaged over about 0.1 eV.", "r²SCAN can make the volume of a compound of divalent Eu 5% too small."], "caution": "Some of these results are doubtful; see the notes after them.", "structure": {"cell": {"a": 8.476, "b": 4.328, "c": 10.177, "beta": 103.41}, "sites": [["Eu", "2e", 0.2086, 0.25, 0.2782], ["Gd", "2e", 0.6827, 0.25, 0.1699], ["Au", "2e", 0.0905, 0.25, 0.5872], ["Te", "2e", 0.0689, 0.25, 0.8557], ["Te", "2e", 0.5818, 0.25, 0.852], ["Te", "2e", 0.7195, 0.25, 0.4748]], "relaxed_in": "r²SCAN+rVV10", "starting_structure": "a calculated one from the Open Quantum Materials Database"}, "values": {"magnetic_order": "ferromagnetic", "kind_of_order_is_decided_in_this_method": false, "net_moment_μB_per_formula_unit": 14.0, "magnetisation_T": 0.9, "site_moments_μB": {"Eu": 6.87, "Gd": 7.04, "Te1": -0.04, "Te2": -0.06, "Te3": -0.03}, "spin_polarisation_at_fermi_level_percent": 91, "with_spin_orbit": {"sizes_of_spin_moments_μB": {"Eu": 6.83, "Gd": 7.01}, "net_spin_moment_μB_per_formula_unit": 13.94}, "without_it_on_the_same_k_points": {"sizes_of_spin_moments_μB": {"Eu": 6.87, "Gd": 7.04}, "net_spin_moment_μB_per_formula_unit": 14.0}, "list_of_orders": [{"order": "spins opposed in none of the Eu–Gd pairs at 4.34 Å, none at 4.41 Å, all of the Gd–Gd pairs at 4.61 Å, none of the Eu–Gd pairs at 5.89 Å, none at 6.13 Å and none at 6.18 Å", "energy_meV_per_magnetic_atom": -0.2}, {"order": "parallel spins", "energy_meV_per_magnetic_atom": 0}, {"order": "spins opposed in none of the Eu–Gd pairs at 4.34 Å, none at 4.41 Å, all of the Gd–Gd pairs at 4.61 Å, all of the Eu–Gd pairs at 5.89 Å, none at 6.13 Å and none at 6.18 Å", "energy_meV_per_magnetic_atom": 0.0}, {"order": "spins opposed in all of the Eu–Gd pairs at 4.34 Å, all at 4.41 Å, all of the Gd–Gd pairs at 4.61 Å, all of the Eu–Gd pairs at 5.89 Å, all at 6.13 Å and all at 6.18 Å", "energy_meV_per_magnetic_atom": 1.1}, {"order": "Eu opposed to Gd (spins opposed in all of the Eu–Gd pairs at 4.34 Å, all at 4.41 Å, none of the Gd–Gd pairs at 4.61 Å, all of the Eu–Gd pairs at 5.89 Å, all at 6.13 Å and all at 6.18 Å)", "energy_meV_per_magnetic_atom": 1.8}]}, "ground_state": {"method": "r²SCAN+rVV10", "program": "dft", "energy_above_hull_meV_per_atom": 5}, "notes_on_the_results": {"notes": ["By their coarse meshes of k-points, the list's energies can be several meV off.", "The magnetic order is undecided, since the lowest states are too close to rank with confidence. One of them has opposed spins and no net moment, and the values are for another. The pairs that Te bridges at over 140° are Eu–Te–Gd at 6.13 Å (151°) and 6.18 Å (153°).", "No state is clearly lower than this one, of those found from 22 collinear starts. The list's distances and energies, per Eu or Gd atom, are from rougher runs with fewer k-points, on the structure relaxed from parallel spins. With the full k-points, and relaxed only where that promised a gain, the best other state lies 0.2 meV per Eu or Gd atom lower. That is so slight that parallel spins are shown by convention. The list leaves out further states, from +0.3 up.", "The minority spin has a gap of 0.65 eV, with the Fermi level within 0.05 eV of its upper edge. r²SCAN puts europium's filled 4f states too high, which often closes a gap, and then makes its magnetic order and spin polarisation unreliable. In that functional the crystal's electrons nearly fill whole bands, so the real one may well be a semiconductor.", "Spin–orbit coupling takes the ground state's density of states at the Fermi level from 0.17 to 0.55 per eV per atom. So large a change may come from a sharp peak, and is then unreliable.", "r²SCAN+rVV10 can choose the wrong magnetic order in a metal."]}}